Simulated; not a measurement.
{"formula": "BiInTe", "space_group": "Pnma", "property": "Seebeck coefficient against doping and temperature", "of": {"carriers": "electrons"}, "method": {"name": "Boltzmann equation at a constant relaxation time, on HSE06's bands with spin–orbit coupling, as our own script fitted them to its levels and r²SCAN's", "program": "The DFT code and BoltzTraP2 26.3.1", "known_error": "In our tests on 16 doped crystals with gaps under 1 eV in r²SCAN, it missed 66 measured coefficients by 20 μV/K in the median, and nine in ten by under 70. Our checks add no k-points between the lines that a note describes, so a value can occasionally be off by several times what they show, above all where many bands cross near an edge, as in a supercell."}, "notes": ["The undoped values hang on the gap, and the coefficient above all on the assumption that electrons and holes have the same relaxation time. At 300 K they hold only for a perfect crystal, since a real one's defects can outnumber so few carriers.", "Each mass is that of one parabolic band with as many electrons and the same conductivity or Seebeck coefficient. Those are of the electrons alone, and count the undoped crystal's own among them.", "The values without an axis are for grains of all orientations side by side.", "While one sign of carrier conducts, the coefficient depends on how the relaxation time changes with energy, and not on its length. The second set of values has scattering in proportion to the density of states, which in doped crystals missed measurements by more, nearly always falling short, and sometimes had the wrong sign.", "Doping only moves the Fermi level in the static crystal's bands, which is crude at 10²¹ per cm³. Phonon drag and polarons are left out, and whether the crystal can be so doped or so heated isn't calculated.", "The remaining notes are on the crystal's structure and ground state.", "The ground state's two gaps alone don't show whether spin–orbit coupling has inverted the bands.", "Without spin–orbit coupling, the gap in r²SCAN+rVV10 of a compound of Pb, Bi or Po can be far wider than the real one, as it is in PbTe and Bi₂Te₃.", "With spin–orbit coupling a gap in r²SCAN+rVV10 is usually too narrow, unless the bands are inverted, so it needn't be nearer the real one than the gap without."], "values": {"net_doping_per_cm3": [1e+18, 1e+19, 1e+20, 1e+21], "seebeck_coefficient_microvolt_per_K": {"300 K": [-366, -188, -77, -31], "600 K": [-298, -294, -148, -55], "900 K": [-147, -255, -202, -78]}, "seebeck_coefficient_with_scattering_by_density_of_states_microvolt_per_K": {"300 K": [-280, -114, -10, -9], "600 K": [-301, -202, -56, -13], "900 K": [-184, -206, -100, -19]}, "seebeck_coefficient_by_axis_microvolt_per_K": {"a": {"300 K": [-378, -196, -61, -32], "600 K": [-322, -284, -126, -57], "900 K": [-213, -272, -182, -82]}, "b": {"300 K": [-357, -181, -99, -25], "600 K": [-263, -309, -173, -48], "900 K": [-78, -233, -220, -68]}, "c": {"300 K": [-333, -162, -92, -52], "600 K": [-313, -292, -160, -82], "900 K": [-165, -273, -224, -102]}}, "conductivity_over_relaxation_time_1e18_per_ohm_m_s": {"300 K": [0.15, 1.4, 10, 64], "600 K": [0.22, 1.1, 9.4, 61], "900 K": [1.0, 1.4, 8.5, 58]}, "conductivity_over_relaxation_time_by_axis_1e18_per_ohm_m_s": {"a": {"300 K": [0.24, 2.3, 17, 74], "600 K": [0.34, 1.9, 15, 72], "900 K": [1.4, 2.1, 12, 70]}, "b": {"300 K": [0.17, 1.5, 11, 96], "600 K": [0.25, 1.3, 12, 92], "900 K": [1.4, 1.8, 11, 84]}, "c": {"300 K": [0.043, 0.34, 2.3, 21], "600 K": [0.05, 0.27, 2.2, 20], "900 K": [0.24, 0.35, 2.1, 19]}}, "undoped_seebeck_coefficient_microvolt_per_K": {"300 K": -291, "600 K": -162, "900 K": -127}, "undoped_seebeck_coefficient_with_scattering_by_density_of_states_microvolt_per_K": {"300 K": -532, "600 K": -268, "900 K": -176}, "undoped_seebeck_coefficient_by_axis_microvolt_per_K": {"a": {"300 K": -275, "600 K": -214, "900 K": -200}, "b": {"300 K": -274, "600 K": -91, "900 K": -53}, "c": {"300 K": -481, "600 K": -192, "900 K": -144}}, "undoped_conductivity_over_relaxation_time_1e18_per_ohm_m_s": {"300 K": 0.0017, "600 K": 0.16, "900 K": 0.98}, "undoped_conductivity_over_relaxation_time_by_axis_1e18_per_ohm_m_s": {"a": {"300 K": 0.0027, "600 K": 0.25, "900 K": 1.3}, "b": {"300 K": 0.0019, "600 K": 0.2, "900 K": 1.4}, "c": {"300 K": 0.0004, "600 K": 0.037, "900 K": 0.23}}, "undoped_carriers_of_each_sign_per_cm3": {"300 K": 7800000000000000.0, "600 K": 9.7e+17, "900 K": 6.9e+18}, "fermi_level_above_the_conduction_band_bottom_eV": {"300 K": [-0.04, 0.03, 0.16, 0.43], "600 K": [-0.13, -0.03, 0.13, 0.42], "900 K": [-0.14, -0.09, 0.09, 0.41]}, "conductivity_mass_in_electron_masses": {"300 K": [0.19, 0.2, 0.28, 0.44], "600 K": [0.24, 0.25, 0.3, 0.46], "900 K": [0.3, 0.3, 0.33, 0.49]}, "seebeck_mass_in_electron_masses": {"300 K": [0.37, 0.4, 0.58, 1.0], "600 K": [0.49, 0.51, 0.64, 0.93], "900 K": [0.62, 0.63, 0.71, 0.9]}, "highest_power_factor_over_relaxation_time_1e10_W_per_m_K2_s": {"300 K": 7.7, "600 K": 24, "900 K": 43}, "doping_at_that_power_factor_per_cm3": {"300 K": 2e+20, "600 K": 3e+20, "900 K": 4e+20}, "seebeck_coefficient_at_that_power_factor_microvolt_per_K": {"300 K": -65, "600 K": -101, "900 K": -128}, "with_a_coefficient_of_at_least_100_microvolt_per_K": {"highest_power_factor_over_relaxation_time_1e10_W_per_m_K2_s": {"300 K": 5.3}, "doping_at_that_power_factor_per_cm3": {"300 K": 2e+19}, "seebeck_coefficient_at_that_power_factor_microvolt_per_K": {"300 K": -136}}, "gap_of_these_bands_eV": 0.37}, "structure": {"cell": {"a": 17.417, "b": 4.414, "c": 5.393}, "sites": [["Bi", "4c", 0.0322, 0.25, 0.1655], ["In", "4c", 0.1699, 0.25, 0.8651], ["Te", "4c", 0.3261, 0.25, 0.0216]], "relaxed_in": "r²SCAN+rVV10", "starting_structure": "a calculated one from the Open Quantum Materials Database"}, "ground_state": {"method": "r²SCAN+rVV10", "program": "dft", "energy_above_hull_meV_per_atom": 0, "magnetic_order": "none"}, "notes_on_the_results": {"notes": ["The bands are r²SCAN's, corrected by a fit to HSE06's own levels at 36 k-points. Near the edges the fit misses a point that is left out of it by about 4 meV, on average.", "The bands have a gap of 0.37 eV, against a gap of 0.29 eV in r²SCAN with spin–orbit coupling. HSE06 was made self-consistent on a thin k-mesh, which can widen a narrow gap by about 0.05 eV.", "The sums count the calculated bands' states within 1.2 eV of the band edges, with BoltzTraP2's limit on the Fermi function's argument (fd._FD_XMAX) set to 60. For the second set, our script finds the mean squared velocity at each energy in bins of 0.005 meV, on up to eight randomly shifted k-meshes.", "BoltzTraP2 interpolated the bands from 983 k-points that symmetry leaves distinct, and misses further points near the edges by about 7 meV. The crystal's lattice planes lie up to 17.4 Å apart, so each k-point near a band edge was put on a line of 16 across the zone, at right angles to those planes. As a check, the sums were repeated with lines of half as many, and with a Fourier series that is smoother from one line to the next, each time with other random shifts. That changes the given tables of Seebeck coefficients and conductivities by 2% or less, with a coefficient's size taken as at least 86 μV/K and at most 500.", "The undoped crystal's own electrons and holes change the coefficient by 10 μV/K or more up to 10¹⁸ per cm³ at 600 K and up to 10¹⁹ at 900 K, and the second set's often at heavier doping and lower temperature too. Those values hang on the gap, and on giving electrons and holes the same relaxation time.", "The highest power factor is sought among the dopings of 10¹⁷ to 10²¹ per cm³ that give the coefficient the carriers' own sign, and leave the Fermi level within 0.5 eV of the gap. At 300 K its coefficient is under 100 μV/K in size, so the carriers' own conduction of heat would leave a poor thermoelectric."]}, "run_times": {"this_property": ["r²SCAN single point, 2 runs (12 atoms): 11 s (24 k-points) and 23 s (112 k-points) on 4 vCPUs (AMD EPYC).", "r²SCAN single point with band energies (12 atoms, 60 k-points, bands at 84 k-points): 13 s on 16 vCPUs (Intel Xeon).", "r²SCAN single point with band energies (12 atoms, 60 k-points, bands at 11 k-points): 18 s on 4 vCPUs (AMD EPYC).", "r²SCAN+SOC single point with band energies, 17 runs (12 atoms, 50 k-points): from 15 s (bands at 6 k-points) to 3.6 min (bands at 77 k-points) on 16 vCPUs, summing to 26 min.", "Gaussian-process model of a hybrid's correction to the bands, 3 runs: 1 to 3 s each on 4 vCPUs (AMD EPYC), summing to 6 s.", "HSE06+SOC single point with band energies, 3 runs (12 atoms, 12 k-points, light settings): from 72 s to 2.2 min (both of those: bands at 9 k-points) on 32 vCPUs, summing to 5.5 min.", "BoltzTraP2, band interpolation and Boltzmann transport, 3 runs (12 atoms, 8 bands): from 26 s (686 irreducible k-points) to 38 s (983 irreducible k-points) on 4 vCPUs (AMD EPYC), summing to 92 s.", "Together these used 10 vCPU-hours."]}}